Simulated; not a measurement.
{"formula": "Sc3SnS6", "space_group": "R-3", "property": "Mössbauer parameters", "of": {"nucleus": "119Sn"}, "method": {"name": "r²SCAN", "program": "dft", "known_error": "In our tests its isomer shifts missed 27 measured ones by 0.12 mm/s on average, and its splittings were typically a quarter off, and too large for tin(II)."}, "notes": ["The parameters are for atoms at rest. Velocities are for the γ ray of 23.87 keV. The splitting has the sign of eQVzz, for the excited level's tabulated quadrupole moment Q of −132 mb (Stone, IAEA, INDC(NDS)-0833, 2021). A site's number counts its element's sites in the structure's order.", "The isomer shift is against CaSnO₃ or SnO₂, from the density at the nucleus by a straight line that is fitted to the measured shifts of 27 sites. How well it ranks similar crystals hasn't been tested.", "Spin–orbit coupling is left out, which can move the gradients at and beside Sn. In our tests it moved some heavy elements' by next to nothing, and Bi's in Bi₂Se₃ by over half."], "caution": "The crystal's structure or ground state is in some doubt; see the notes after the results.", "structure": {"cell": {"a": 10.89, "c": 13.072}, "sites": [["Sc", "18f", 0.0519, 0.269, 0.2084], ["Sn", "3a", 0, 0, 0], ["Sn", "3b", 0, 0, 0.5], ["S", "18f", 0.0163, 0.2283, 0.3982], ["S", "18f", 0.0321, 0.1905, 0.8737]], "relaxed_in": "r²SCAN", "starting_structure": "a calculated one from the Alexandria database"}, "values": {"sites": {"Sn1": {"isomer_shift_mm_per_s": 1.19, "quadrupole_splitting_mm_per_s": 0.18, "Vzz_1e21_V_per_m2": -2.19, "asymmetry": 0, "Vzz_axis": "along c"}, "Sn2": {"isomer_shift_mm_per_s": 3.72, "quadrupole_splitting_mm_per_s": -0.12, "Vzz_1e21_V_per_m2": 1.46, "asymmetry": 0, "Vzz_axis": "along c"}}, "mean_isomer_shift_mm_per_s": 2.45}, "ground_state": {"method": "r²SCAN", "program": "dft", "energy_above_hull_meV_per_atom": 108, "magnetic_order": "none"}, "notes_on_the_results": {"notes": ["By Löwdin's projections, Sn1's valence shell holds 1.17 s and 1.98 p electrons, of which the p orbital along the axis of Vzz holds 0.66 electrons, and the two across it 0.66 each on average; Sn2's valence shell holds 1.81 s and 1.69 p electrons, of which the p orbital along the axis of Vzz holds 0.55 electrons, and the two across it 0.57 each on average. These counts move charge from anions to cations, so they compare only between sites with like neighbours, and to about 0.03 electron. In our tests an imbalance of under 0.2 electron followed the gradient poorly. In a few test crystals an s electron was worth about +3.6 mm/s of shift, and a p electron −0.4.", "The remaining notes are on the crystal's structure and ground state.", "In r²SCAN, a gap as narrow as this crystal's is often half the real one, or less."]}, "run_times": {"this_property": ["r²SCAN single point with electric field gradients (20 atoms, 108 k-points): 12 s on 16 vCPUs (AMD EPYC).", "r²SCAN single point (20 atoms, 108 k-points): 11 s on 16 vCPUs (AMD EPYC).", "Together these used 6.1 vCPU-minutes."]}}